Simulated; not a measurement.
{"formula": "In", "space_group": "I4/mmm", "property": "the thermal expansion, the Grüneisen parameter, and the volume and bulk modulus when warm", "method": {"name": "quasi-harmonic phonons, starting from the crystal as relaxed in r²SCAN", "program": "The DFT code; the learned potential PET-OMAD; the learned potential PET-MAD; the learned potential PET-OMat", "settings": {"functional": "r2SCAN", "axes": false}, "run_in": "r²SCAN", "by_quantity": ["bulk modulus: r²SCAN, Reuss's bound at 300 K", "Grüneisen parameter: r²SCAN, quasi-harmonic to first order, at 300 K", "heat capacity: r²SCAN, quasi-harmonic to first order, at constant pressure, with the electrons' part, if any, at 300 K", "linear thermal expansion: r²SCAN, quasi-harmonic to first order, at 300 K; a mean over directions"], "in_general": "Phonons at a few wavevectors are calculated with the crystal pulled and pushed, after relaxing it in the chosen functional. Grüneisen's relation gives the expansion, at the volume of 0 K. Further anharmonicity and magnetic disorder are left out. For 50 simple crystals at 300 K, PBEsol and r²SCAN were typically 5–10% off measurement, and one time in ten a quarter off (Adachi, 2009; Corruccini and Gniewek, 1961; others). The DFT code gives the forces and stresses. Our own scripts take the compliance and the phonons by finite differences, and sum over the modes. Learned potentials, on structures that they relaxed, usually guide the choice of wavevectors and swelling.", "caveats": ["Learned potentials only chose its wavevectors and screened its stability.", "Here the full approximation takes each frequency as a straight line in the strain. In our test on seven cubic crystals, a fifth to a third of its rise over the first-order value came from that simplification.", "This first-order formula was chosen here over the full quasi-harmonic one because it matched measured expansions better, and this crystal may have been among those compared."]}, "caution": "Some of these results are doubtful; see the notes after them.", "values": {"mean_linear_thermal_expansion_at_300_K_by_r²SCAN_in_10⁻⁶/K": 36.5, "mean_linear_thermal_expansion_from_300_to_1000_K_by_r²SCAN_in_10⁻⁶/K": null, "mean_Grüneisen_parameter_at_300_K_by_r²SCAN": 2.87, "thermal_pressure_coefficient_at_300_K_by_r²SCAN_in_MPa/K": 4.52, "Reuss_bulk_modulus_at_300_K_by_r²SCAN_in_GPa": "36.0 (and 42.1 at 0 K without vibrations)", "heat_capacity_at_constant_pressure_at_300_K_by_r²SCAN_in_J/(K·mol_of_atoms)": 27.4, "volume_at_300_K_with_vibrations_by_r²SCAN_in_Å³_per_atom": "27.19 (and 26.30 without them)", "mean_linear_thermal_expansion_at_300_K_in_the_full_quasi-harmonic_approximation_by_r²SCAN_in_10⁻⁶/K": 56.5, "share_of_the_positive_part_of_the_expansion_at_300_K_that_modes_with_a_negative_Grüneisen_parameter_cancel_by_r²SCAN_in_%": 0}, "structure": {"cell": {"a": 3.286, "c": 4.871}, "sites": [["In", "2a", 0, 0, 0]], "relaxed_in": "r²SCAN", "starting_structure": "a measured one from the Crystallography Open Database"}, "notes_on_the_results": {"notes": ["Thermal expansion, quasi-harmonic to first order, in the DFT code with r²SCAN. The phonons are frozen waves at 20 special wavevectors, in supercells of up to 8 atoms, with the crystal pulled and pushed by up to 0.8%. As a check, a set that samples the zone more coarsely (10 special wavevectors, in supercells of up to 6 atoms) gives a mean coefficient of 35.5 × 10⁻⁶/K and a mean Grüneisen parameter of 2.79. Both sets were chosen by the learned potentials PET-OMAD and PET-MAD, which give 24.0 and 48.5 × 10⁻⁶/K for the mean coefficient, on structures that the potentials relaxed and DFT didn't.", "At 300 K the mean linear coefficient is 36.5 × 10⁻⁶/K. The mean coefficient is 34.5 at 100 K, 36.2 at 200 K, 36.7 at 400 K and 36.7 at 500 K. By 700 K its mean length has changed by over 1.7%, beyond which this first-order theory isn't trusted. At face value, and if the crystal stays solid, it gives 36.8 at 700 K, 37.0 at 1000 K, 37.0 at 1300 K and an average of 36.8 from 300 to 1000 K, which isn't counted as a result. The modes and the stiffness are kept as at 0 K, so a real crystal's coefficient usually rises further when hot.", "At 300 K the coefficient is the mean Grüneisen parameter, 2.87, times the heat capacity, 1.57 J/(K cm³), over three times the bulk modulus, 41.3 GPa by Reuss's bound, all at the volume that zero-point motion gives at 0 K. The first two multiply to the thermal pressure coefficient, by which the pressure rises at fixed volume: 4.52 MPa/K. The full quasi-harmonic approximation, which lets the crystal soften as it swells, gives 56.5 × 10⁻⁶/K, which is no surer. Here the full approximation takes each frequency as a straight line in the strain. In our test on seven cubic crystals, a fifth to a third of its rise over the first-order value came from that simplification.", "The lowest third of the modes, at 30 cm⁻¹ on average, have a Grüneisen parameter of 3.47, and add 14.6 × 10⁻⁶/K to the mean coefficient. For the middle third (56 cm⁻¹) those are 2.76 and 11.6, and for the highest (94 cm⁻¹) 2.46 and 10.2. In the coarser set of wavevectors the parameters differ from these by up to 0.26, and the frequencies by up to 2%. The electrons add 0.1 × 10⁻⁶/K to the mean coefficient. No mode at these wavevectors has a negative Grüneisen parameter.", "Zero-point motion changes the static crystal's volume by +0.44%, and warming to 300 K by a further +2.93%, which makes 27.19 Å³ per atom. That takes the bulk modulus from the static crystal's 42.1 GPa to 36.0. The heat capacity at 300 K is 25.0 J/(K·mol of atoms) at constant volume, and 27.4 at constant pressure. Of each, 0.3 is the electrons'.", "The calculated modes' frequencies follow, in cm⁻¹ at the volume of 0 K, with each one's Grüneisen parameter under an even pressure in brackets. At q = (1/8, 0, 1/8), which stands for 3.1% of the zone: 11 (4.12), 12 (2.18), 40 (2.74). At q = (1/8, 0, 3/8), which stands for 3.1% of the zone: 15 (8.02), 26 (3.22), 60 (2.91). At q = (1/8, 0, 5/8), which stands for 3.1% of the zone: 30 (3.49), 43 (2.83), 82 (2.81). At q = (1/8, 0, 7/8), which stands for 3.1% of the zone: 39 (2.91), 55 (2.68), 94 (2.73). At q = (3/8, 0, 3/8), which stands for 3.1% of the zone: 19 (4.96), 28 (3.57), 100 (2.53). At q = (3/8, 0, 1/8), which stands for 3.1% of the zone: 18 (5.12), 37 (2.97), 89 (2.56). At q = (3/8, 0, 5/8), which stands for 3.1% of the zone: 26 (2.79), 44 (3.13), 105 (2.47). At q = (5/8, 0, 1/8), which stands for 3.1% of the zone: 29 (3.90), 72 (2.61), 97 (2.47). At q = (1/4, 1/8, 3/8), which stands for 6.2% of the zone: 26 (3.25), 40 (2.78), 84 (2.54). At q = (1/4, 1/8, 1/8), which stands for 6.2% of the zone: 24 (3.39), 33 (2.65), 70 (2.62). At q = (1/4, 1/8, 5/8), which stands for 6.2% of the zone: 35 (3.55), 56 (2.84), 93 (2.45). At q = (1/4, 1/8, 7/8), which stands for 6.2% of the zone: 48 (2.68), 77 (2.40), 93 (2.40). At q = (1/2, 1/8, 3/8), which stands for 6.2% of the zone: 32 (3.06), 40 (3.06), 108 (2.30). At q = (1/2, 1/8, 1/8), which stands for 6.2% of the zone: 35 (3.57), 53 (2.81), 101 (2.27). At q = (3/8, 1/4, 5/8), which stands for 6.2% of the zone: 43 (3.04), 75 (2.42), 98 (2.33). At q = (3/8, 1/4, 3/8), which stands for 6.2% of the zone: 34 (3.41), 66 (2.39), 97 (2.39). At q = (3/8, 1/4, 1/8), which stands for 6.2% of the zone: 33 (3.28), 50 (2.92), 90 (2.60). At q = (5/8, 1/4, 1/8), which stands for 6.2% of the zone: 50 (3.04), 72 (2.60), 92 (2.54). At q = (1/2, 3/8, 1/8), which stands for 6.2% of the zone: 46 (2.83), 67 (2.56), 108 (2.32). At q = (1/2, 3/8, 3/8), which stands for 6.2% of the zone: 43 (2.98), 78 (2.58), 98 (2.39). Here q is in the reciprocal axes of the conventional cell.", "In DFT the crystal is stable at the wavevectors that were calculated, near the volume that zero-point motion gives it. The electrons are smeared by 0.25 eV, which can hide an instability that comes from states near the Fermi level. The crystal is stable throughout the zone in the learned potentials PET-OMAD and PET-MAD, on structures that the potentials relaxed and DFT didn't. But in the learned potential PET-OMat, which relaxes the structure in place of DFT, the crystal has an imaginary mode of 21i cm⁻¹ at rest or under a slight strain. None of the distortions that DFT tried, frozen in with nothing relaxed, lowers its energy noticeably. If it has a very soft mode after all, DFT's wavevectors miss what that adds. Left out are defects, melting and other changes of phase, and any anharmonicity beyond the modes' shift with strain."], "on_the_method": {"caveats": ["The crystal is stable throughout the zone in the learned potentials PET-OMAD and PET-MAD, on structures that the potentials relaxed and DFT didn't. But in the learned potential PET-OMat, which relaxes the structure in place of DFT, the crystal has an imaginary mode of 21i cm⁻¹ at rest or under a slight strain."]}}, "run_times": {"this_calculation": ["The learned potential PET-OMAD, relaxation, and quasi-harmonic phonons in supercells (1-atom unit cell): 15 s on 4 vCPUs (AMD EPYC).", "The learned potential PET-MAD, relaxation, and quasi-harmonic phonons in supercells (1-atom unit cell): 19 s on 4 vCPUs (AMD EPYC).", "The learned potential PET-OMat, relaxation, and quasi-harmonic phonons in supercells (1-atom unit cell): 14 s on 4 vCPUs (AMD EPYC).", "The learned potential PET-MAD, search for soft phonons and shears in small supercells, with nothing relaxed (1-atom unit cell, 18 irreducible q-points): 17 s on 4 vCPUs (AMD EPYC).", "The learned potential PET-OMat, search for soft phonons and shears in small supercells, with nothing relaxed (1-atom unit cell, 18 irreducible q-points): 14 s on 4 vCPUs (AMD EPYC).", "r²SCAN single point, 2 runs (4 atoms, 2,000 k-points): 7 to 10 s each on 16 vCPUs (Intel Xeon).", "r²SCAN single point, 108 runs: from 8 s (1 atom, 21×21×21 k-mesh) to 2.0 min (8 atoms, 144 k-points) on 4 vCPUs (Intel Xeon), summing to 1.8 h.", "Together these used 7.2 vCPU-hours."]}}